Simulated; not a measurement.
{"property": "core-level binding energies and their shifts (XPS)", "surface": "bare Cu(111)", "species": "SiMe2(OMe)2 (dimethoxydimethylsilane), adsorbed whole. 2 of its O are each bonded to 1 Cu of the surface.", "structure_from": "r²SCAN+rVV10 in our DFT code relaxed it, after a search with a learned potential. It's the lowest structure found in which the adsorbate stays whole, and its reactions, which may lead lower, weren't searched for. In that functional it lies at -0.83 eV from the clean slab and the free adsorbate.", "series": ["Core levels after adsorption of the methoxysilanes on bare Cu(111), changing the number of methoxy groups", "Core levels after adsorption of SiMe2(OMe)2 on the metals, nitrides and oxides that meet in selective deposition, changing the surface"], "slab": "The slab was cut from the bulk crystal, with 4 atomic layers. The lowest 2 are held at the bulk's places. Here its cell has 64 Cu, Si, 4 C, 12 H and 2 O in all, on 0.88 nm², which makes 1.14 of the added species per nm².", "definition": "A binding energy is the energy that takes one electron out of that atom's core shell, with the other electrons relaxed and the nuclei held, as in the main line of an X-ray photoelectron spectrum (XPS). It counts from the Fermi level. For a shift from a gas, the clean face's work function is added. A shift is this line less the other, so that a positive one is a higher binding energy. Its initial-state part is the change in the depth of the shell's Kohn–Sham level without a hole, and its final-state part is the rest, which is negative where the hole is better screened. Satellites, multiplets and vibrations are left out.", "method": "Plane-wave PAW DFT in VASP 6.6.1, in r²SCAN, RPBE and PBEsol, all on that one structure, with a cutoff of 450 eV, real-space projectors, Gaussian smearing of 0.15 eV, a shifted 4×4 mesh, and the Coulomb kernel cut off across the vacuum. The PAW files are Cu, Si_GW, C, H and O. Each energy is the difference of two self-consistent total energies, with and without the hole (ΔSCF). The hole is spherical and has no spin, and the rest of the core is frozen. The runs have no spin. The electron goes to the Fermi level. Our own classical correction, for a charge and its mirror image with the calculated dipole, takes out the repulsion of the hole's periodic images. Charges are Bader's, from critic2, and count the hole's own. They're only a rough guide to a shift, since a hole makes its atom's basin swell, and the border between two atoms of one element moves easily. So a species' gain of Bader electrons overstates what the hole draws from the slab, most of all where its atom is bonded to the surface. A bond here is a distance within about 0.4 Å of the sum of two covalent radii.", "scale": "The calculation gives only differences, so each functional is made to match one measured line of each element, which no shift depends on: Si 2p3/2 at 107.1 eV in SiH4 gas (our estimate from the 107.3 eV that Ozaki et al., 2016 give for Si 2p, which we take for the doublet's centre); O 1s at 539.9 eV in H2O gas (as given by Ozaki et al., 2016); C 1s at 290.84 eV in CH4 gas (as given by Wang and Chong, 2025); Cu 2p3/2 at 932.7 eV from the Fermi level in copper (as given by the X-Ray Data Booklet).", "known_errors": "Our lab check was on faces of metals, clean and with atoms or small molecules. r²SCAN missed 19 measured shifts of the substrate's own top atoms by 0.07 eV on average, or 20% of their mean size (RPBE by 0.06 eV and PBEsol by 0.06 eV), and by 0.1 at most, and had the right sign in 15 of the 15 of 0.2 eV or more. It missed 34 binding energies by 0.20 eV on average, or 0.05% (RPBE by 0.26 eV and PBEsol by 0.27 eV), and by 0.7 at most. In a change of those from one species or surface to another it missed by 0.29 eV, or 23% of the changes' mean size. That met our own marks. It had no case like this one, with such a species on this sort of substrate, so these values' errors may be larger. On the molecules by which we chose the PAW files, r²SCAN's shifts differed on average from those of all-electron PySCF, whose whole core relaxes, by 0.18 eV for Si (7%; 6 molecules; 0.11 eV in the final-state part alone), 0.03 eV for O (2%; 8 molecules; 0.05 eV in the final-state part alone), 0.05 eV for C (1%; 10 molecules; 0.03 eV in the final-state part alone) and 0.09 eV for Cu (16%; 3 molecules; 0.10 eV in the final-state part alone). In tests on Al, Cu or Ru, a line moved by 0.02 eV on average and 0.07 at most with the holes twice as far apart, at the same coverage (6 holes, in PBEsol); by 0.01 eV on average and 0.02 at most with a finer k-mesh (6 holes, in PBEsol); by 0.04 eV on average and 0.14 at most with a cutoff of 600 eV and exact projectors (6 holes, in r²SCAN). At the top of a tall species the holes' distance moved one by 0.11 eV. No thicker slab of a metal was tested. No shift of a surface species from a free molecule was checked against measurements, and such a one also has the error of the face's vacuum level. The lines are for this coverage, and include the field of the species in the other cells. In three PBEsol tests outside metals, a quarter of the coverage moved a line by 0.14 to 0.37 eV, or 14 to 27% of the species' change to the vacuum level. A line also depends on its structure: bonds 0.02 Å shorter moved one molecule's Hf 4f by 0.22 eV.", "substrate": {"about": "Its own lines are of a hole in a supercell of 64 atoms of the bulk crystal, at the slab's calculated lattice. The scales' crystals have lattices of their own, so even a pure metal's line can differ a little from the one that sets its scale.", "binding_energy_eV": {"Cu 2p3/2": {"r²SCAN": 932.8, "RPBE": 932.81, "PBEsol": 932.81}}, "clean_face's_work_function_eV": {"r²SCAN": 4.85, "RPBE": 4.61, "PBEsol": 4.92}, "work_function_with_the_species_in_r²SCAN_eV": 3.16}, "lines": [{"line": "Si 2p3/2", "atom": "Si1", "which_is": "Si in SiMe2(OMe)2, bonded to 2 O and 2 C", "atoms_like_it_with_itself": 1, "bond_lengths_ang": {"O": [1.66, 1.66], "C": [1.85, 1.86]}, "height_over_the_clean_face's_outermost_heavy_atom_ang": 3.3, "doubt": "With a hole in every cell the work function is under 2 eV, so the species probably draws too many electrons. In one such test, putting the holes twice as far apart cut those by 30%, and the line by 0.11 eV.", "binding_energy_eV": {"r²SCAN": 102.31, "RPBE": 102.25, "PBEsol": 102.09}, "shifts": [{"from": "free SiMe2(OMe)2's Si bonded to 2 O and 2 C", "eV": {"r²SCAN": 0.34, "RPBE": 0.16, "PBEsol": 0.25}, "initial-state_part_in_r²SCAN_eV": 2.02, "final-state_part_in_r²SCAN_eV": -1.68}], "in_r²SCAN": {"bader_charge_without_and_with_the_hole_e": [2.99, 2.58], "species'_gain_of_bader_electrons_with_the_hole": 0.38, "correction_for_the_hole's_images_already_included_eV": -0.15}}, {"line": "O 1s", "atom": "O2", "which_is": "O in SiMe2(OMe)2, bonded to C and Si, and to Cu of the surface", "atoms_like_it_with_itself": 2, "bond_lengths_ang": {"C": [1.43], "Si": [1.66], "surface Cu": [2.32]}, "height_over_the_clean_face's_outermost_heavy_atom_ang": 2.4, "doubt": "With a hole in every cell the work function is under 2 eV, so the species probably draws too many electrons. In one such test, putting the holes twice as far apart cut those by 30%, and the line by 0.11 eV.", "binding_energy_eV": {"r²SCAN": 532.84, "RPBE": 532.8, "PBEsol": 532.81}, "shifts": [{"from": "free SiMe2(OMe)2's O bonded to C and Si", "eV": {"r²SCAN": -0.01, "RPBE": -0.2, "PBEsol": -0.07}, "initial-state_part_in_r²SCAN_eV": 2.23, "final-state_part_in_r²SCAN_eV": -2.24}], "in_r²SCAN": {"bader_charge_without_and_with_the_hole_e": [-1.38, -0.82], "species'_gain_of_bader_electrons_with_the_hole": 0.33, "correction_for_the_hole's_images_already_included_eV": -0.08}}, {"line": "C 1s", "atom": "C3", "which_is": "C in SiMe2(OMe)2, bonded to 3 H and O", "atoms_like_it_with_itself": 2, "bond_lengths_ang": {"H": [1.09, 1.09, 1.09], "O": [1.43]}, "height_over_the_clean_face's_outermost_heavy_atom_ang": 2.9, "doubt": "With a hole in every cell the work function is under 2 eV, so the species probably draws too many electrons. In one such test, putting the holes twice as far apart cut those by 30%, and the line by 0.11 eV.", "binding_energy_eV": {"r²SCAN": 286.74, "RPBE": 286.67, "PBEsol": 286.54}, "shifts": [{"from": "free SiMe2(OMe)2's C bonded to 3 H and O", "eV": {"r²SCAN": -0.57, "RPBE": -0.77, "PBEsol": -0.64}, "initial-state_part_in_r²SCAN_eV": 1.65, "final-state_part_in_r²SCAN_eV": -2.22}], "in_r²SCAN": {"bader_charge_without_and_with_the_hole_e": [0.43, -0.63], "species'_gain_of_bader_electrons_with_the_hole": 0.4, "correction_for_the_hole's_images_already_included_eV": -0.07}}, {"line": "C 1s", "atom": "C4", "which_is": "C in SiMe2(OMe)2, bonded to 3 H and Si", "atoms_like_it_with_itself": 2, "bond_lengths_ang": {"H": [1.09, 1.09, 1.1], "Si": [1.85]}, "height_over_the_clean_face's_outermost_heavy_atom_ang": 3.6, "doubt": "With a hole in every cell the work function is under 2 eV, so the species probably draws too many electrons. In one such test, putting the holes twice as far apart cut those by 30%, and the line by 0.11 eV.", "binding_energy_eV": {"r²SCAN": 284.86, "RPBE": 284.87, "PBEsol": 284.76}, "shifts": [{"from": "free SiMe2(OMe)2's C bonded to 3 H and Si", "eV": {"r²SCAN": -0.21, "RPBE": -0.41, "PBEsol": -0.3}, "initial-state_part_in_r²SCAN_eV": 1.56, "final-state_part_in_r²SCAN_eV": -1.77}], "in_r²SCAN": {"bader_charge_without_and_with_the_hole_e": [-0.77, -1.45], "species'_gain_of_bader_electrons_with_the_hole": 0.4, "range_of_the_like_atoms'_initial-state_shifts_from_this_one_eV": [0.0, 0.24], "correction_for_the_hole's_images_already_included_eV": -0.13}}, {"line": "Cu 2p3/2", "atom": "Cu5", "which_is": "surface Cu bonded to 9 Cu, and to O of the species", "atoms_like_it_with_itself": 2, "bond_lengths_ang": {"Cu": "2.53 to 2.55", "species O": [2.32]}, "height_over_the_clean_face's_outermost_heavy_atom_ang": 0.1, "binding_energy_eV": {"r²SCAN": 932.46, "RPBE": 932.46, "PBEsol": 932.45}, "shifts": [{"from": "the substrate's own line", "eV": {"r²SCAN": -0.34, "RPBE": -0.35, "PBEsol": -0.36}, "initial-state_part_in_r²SCAN_eV": -0.42, "final-state_part_in_r²SCAN_eV": 0.08}], "in_r²SCAN": {"bader_charge_without_and_with_the_hole_e": [0.12, 0.61], "correction_for_the_hole's_images_already_included_eV": 0.0}}], "agreement_of_the_functionals": {"shifts_whose_sign_they_agree_on": 4, "shifts_whose_sign_they_disagree_on": 0, "other_shifts_within_0.1_eV_of_zero_in_one_or_more": 1, "their_mean_span": "0.16 eV, or 54% of the shifts' mean size"}, "clean_face's_top_atoms'_binding_energies_in_r²SCAN_eV": ["Cu bonded to 9 Cu, 0.0 Å deep: 932.48", "Cu bonded to 12 Cu, 2.0 Å deep: 932.77"], "structure": {"about": "In Å, with z along the outward normal. The atoms with lines are numbered, and the rest of the species and the slab's nearest atoms follow.", "cell_ang": [[10.07, 0.0, 0.0], [-5.035, 8.721, 0.0], [0.0, 0.0, 22.0]], "atoms": ["Si1 0.00 0.00 0.00", "O2 0.28 -1.35 -0.92", "C3 -1.65 2.05 -0.38", "C4 1.56 0.95 0.29", "Cu5 0.27 -1.32 -3.24", "H 1.37 1.88 0.83", "H 2.28 0.37 0.88", "H 2.04 1.21 -0.66", "C -0.83 -0.50 1.59", "H -0.19 -1.16 2.18", "H -1.76 -1.03 1.38", "H -1.06 0.37 2.21", "O -1.07 0.86 -0.93", "H -2.60 2.23 -0.90", "H -0.99 2.91 -0.54", "H -1.86 1.93 0.69", "C 1.11 -2.38 -0.39", "H 0.86 -3.32 -0.89", "H 0.95 -2.50 0.69", "H 2.17 -2.16 -0.58", "Cu -1.00 0.87 -3.24", "Cu -0.98 -0.59 -5.31", "Cu 1.53 -3.51 -3.36", "Cu 2.80 -1.32 -3.35", "Cu 1.54 0.88 -3.35", "Cu -1.01 -3.51 -3.34", "Cu 0.27 -2.76 -5.34", "Cu 1.52 -0.60 -5.34", "Cu -2.28 -1.33 -3.34", "Cu 2.77 -5.66 -3.36", "Cu 6.54 0.86 -3.35", "Cu 0.27 3.06 -3.34", "Cu -2.25 -5.67 -3.32", "Cu 4.04 0.87 -3.32", "Cu 5.29 3.04 -3.33", "Cu 0.26 1.58 -5.34", "Cu -0.99 5.23 -3.33"]}, "run_times": ["the ground state of a slab in VASP, in PBEsol and then RPBE and then r²SCAN (83 atoms): 2,238 s on 16 vCPUs (Intel Xeon).", "a core hole of a slab in VASP, in PBEsol and then RPBE and then r²SCAN, 5 runs (83 atoms): 1,417 to 2,497 s each on 16 vCPUs (AMD EPYC, Intel Xeon)."]}